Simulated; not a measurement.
{"formula": "KAmO3", "space_group": "Pm-3m", "property": "magnetic ground state among collinear orders", "method": {"name": "r²SCAN", "program": "dft", "known_error": "On compounds of Ce, Yb and the actinides in our tests, it told rightly whether a magnet has a net moment or is an antiferromagnet in 29 of 41, and gave moments to 30 of 43 that have no magnetic order."}, "notes": ["The moments are spins alone, and a site's is that within a sphere whose radius is about 0.4 of its atom's shortest bond.", "The values with spin–orbit coupling rest on a further run, with no atom moved and the spins started along c. All the others leave it out.", "Nearly all the compounds of Am from which the hull is built are copies of like elements' compounds, so a missing competing phase is likelier than usual.", "A partly filled 5f shell has several states in r²SCAN, and a calculation can end in one that is up to 0.1 eV per atom above the lowest, with another gap and another ranking of the magnetic orders. In our tests against measurement, r²SCAN bound trivalent americium too weakly, by about 0.8 eV for each Am atom, and tetravalent by 0.4. So it can make americium divalent where it really isn't.", "The moments on americium are the spins alone, without the orbital moment, which opposes the spin and is usually as large or larger. The real moments on americium, and their order, may be quite different, or they may vanish.", "The fillings of the 5f orbitals in these states weren't compared, so some of the difference between them may not be a coupling of the spins.", "r²SCAN puts the filled 5f levels of americium too high and the empty ones too low, so the real gap may be much wider than r²SCAN's, as it was by 1.5 to 2 eV in our tests of three dioxides.", "With spin–orbit coupling a gap in r²SCAN is usually too narrow, so it needn't be nearer the real one than the gap without."], "caution": "Some of these results are doubtful; see the notes after them.", "values": {"magnetic_order": "antiferromagnetic", "kind_of_order_is_decided_in_this_method": true, "net_moment_μB_per_formula_unit": 0.0, "site_moments_μB": {"Am": [4.0, -4.0]}, "with_spin_orbit": {"sizes_of_spin_moments_μB": {"Am": 3.76}}, "without_it_on_the_same_k_points": {"sizes_of_spin_moments_μB": {"Am": 4.0}}, "list_of_orders": [{"order": "the ground state's order (spins opposed in all of the Am–Am pairs at 4.25 Å)", "energy_meV_per_magnetic_atom": -121}, {"order": "spins opposed in 2/3 of the Am–Am pairs at 4.25 Å", "energy_meV_per_magnetic_atom": -61}, {"order": "spins opposed in 1/3 of the Am–Am pairs at 4.25 Å", "energy_meV_per_magnetic_atom": -16.5}, {"order": "parallel spins", "energy_meV_per_magnetic_atom": 0}]}, "structure": {"cell": {"a": 4.234}, "sites": [["K", "1a", 0, 0, 0], ["Am", "1b", 0.5, 0.5, 0.5], ["O", "3c", 0, 0.5, 0.5]], "relaxed_in": "r²SCAN", "starting_structure": "a guess, made by putting other elements into another crystal's structure, with its cell estimated from like compounds, by learned potentials and a fit to DFT's volumes"}, "ground_state": {"method": "r²SCAN", "program": "dft", "energy_above_hull_meV_per_atom": 3}, "notes_on_the_results": {"notes": ["By their coarse meshes of k-points, the list's energies can be several meV off.", "Spins are opposed in all of the Am–Am pairs at 4.23 Å and in none at 5.99 Å. The spins form alternating (111) layers, 2.4 Å apart. The pairs that O bridges at over 140° are Am–O–Am at 4.23 Å (180°), all opposed.", "This is the lowest state found from 12 collinear starts. The list's distances and energies, per Am, are from rougher runs with fewer k-points, on the structure relaxed from parallel spins. With the two compared states relaxed and with the full k-points, this state lies 124 meV per Am below parallel spins. In the list, the states at −16.5 and 0 are metals."]}}